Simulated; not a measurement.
{"formula": "Cs2ReO2Cl4", "space_group": "I4/mmm", "property": "refractive index and optical absorption", "method": {"name": "r²SCAN+rVV10 by independent particles, moved to HSE06's gap, without excitons, local fields, phonons or spin–orbit coupling", "program": "dft", "known_error": "We have no test on magnets, and in our tests on 54 other crystals with direct gaps over 1.2 eV, it missed the refractive index measured below the gap by 3% on average."}, "notes": ["In a magnet one shift for all transitions is crude, and those within an ion's own shell, which colour many such crystals, are missing. If p, d or f levels of Re form a band edge, spin–orbit coupling mixes them, which can brighten a weak or forbidden transition, though not one that parity forbids, and can shrink the spread between polarisations.", "Spin–orbit coupling, which is left out, may change the gap and this spectrum.", "The onsets share the error of HSE06's gap. In our one test on a magnet of a 4d or 5d metal HSE06's gap was about 2 eV wider than the measured one, and in 44 magnetic insulators of 3d metals it missed by 0.7 eV on average.", "The remaining notes are on the crystal's structure and ground state.", "Without a U, the gap in r²SCAN+rVV10 of a compound with moments on an open d shell can be several times too narrow.", "The magnetic orders were compared without spin–orbit coupling, which is strong on Re, and can change which is lowest.", "r²SCAN+rVV10 can choose the wrong magnetic order, or give one to a crystal that really has none."], "caution": "Some of these results are doubtful; see the notes after them.", "structure": {"cell": {"a": 6.87, "c": 10.301}, "sites": [["Cs", "4d", 0, 0.5, 0.25], ["Re", "2a", 0, 0, 0], ["O", "4e", 0, 0, 0.1716], ["Cl", "8h", 0.2459, 0.2459, 0]], "relaxed_in": "r²SCAN+rVV10", "starting_structure": "a calculated one from the Alexandria database"}, "values": {"refractive_index_at_long_wavelengths": 1.9, "electronic_permittivity": 3.6, "refractive_index_at_589_nm": 2.0, "refractive_index_at_589_nm_by_polarisation": {"across c": 1.99, "along c": 2.03}, "birefringence_at_long_wavelengths": 0.098, "birefringence_at_589_nm": 0.037, "abbe_number": null, "onset_of_direct_absorption_at_1_per_μm_eV": 2.54, "onset_above_band_gap_eV": 0.08, "onset_of_direct_absorption_at_10_per_μm_eV": 2.54, "direct_absorption_at_589_nm_per_μm": 0, "efficiency_of_an_ideal_solar_cell_0.5_μm_thick_by_direct_absorption_percent": 4.6}, "ground_state": {"method": "r²SCAN+rVV10", "program": "dft", "energy_above_hull_meV_per_atom": 91, "magnetic_order": "antiferromagnetic"}, "notes_on_the_results": {"notes": ["Every transition is moved up by 1.06 eV, which makes the least direct gap 2.54 eV, as in HSE06. The band gap in HSE06 is 2.46 eV, and without phonons nothing is absorbed between the two.", "The transition across r²SCAN+rVV10's least direct gap is weak: its Kane energy 2|p|²/m is 0.15 eV, as a mean over polarisations (0.23 across c and 0.00 along c). The first transition at that point whose mean Kane energy is 1 eV or more lies 2.74 eV higher. But absorption is strong just above that gap, so the transition across the least direct gap doesn't describe the edge.", "Some polarisation reaches 1 per μm at 2.54 eV, but from 2.73 to 3.50 eV none does, and only at 4.87 eV do they all. By axis, it is first reached at 2.54 eV across c and 4.87 eV along c. In between, the strongest absorption falls back to 0.00 per μm, at 2.89 eV.", "Up to 10 eV, the mean ε₂, smoothed by 0.1 eV, has peaks of 1.8 at 4.2 eV, 4.9 at 5.4 eV, 3.4 at 7.6 eV and 2.5 at 8.4 eV.", "The mean index rises by 0.7201 from 656 to 486 nm, for an Abbe number of 1.4, which doesn't count, since the crystal absorbs at or near those wavelengths.", "Sunlight (AM1.5G) offers 6.7 mA/cm² above the band gap of 2.46 eV, of which a film 500 nm thick on a mirror, with no reflection at its front, absorbs 2.3 by direct transitions. With only the radiative loss of a perfect absorber with that gap, a film's efficiency would be 4.6%.", "A weaker band lies below the main absorption, and the onset at 1 per μm may be either's."]}, "run_times": {"this_property": ["HSE06 single point with band energies (18 atoms, 3×3×3 k-mesh, bands at 8 k-points, spin-polarised): 74 s on 16 vCPUs (Intel Xeon).", "r²SCAN+rVV10 single point with independent-particle optics (18 atoms, 108 k-points, 170 bands, k·p interpolation between the k-points, spin-polarised): 2.5 min on 16 vCPUs (Intel Xeon).", "r²SCAN+rVV10 single point with independent-particle optics (18 atoms, 108 k-points, 1 k-point for the optics, 38 empty bands, spin-polarised): 32 s on 16 vCPUs (Intel Xeon).", "Together these used 68 vCPU-minutes."]}}